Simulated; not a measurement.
{"formula": "Cu2ZnGeSe2S2", "space_group": "Pmn2_1", "property": "point defect", "of": {"defect": "Se vacancy"}, "method": {"name": "HSE06 supercell at one k-point, with the atoms held where r²SCAN left them after a search in PBEsol, and corrected for its size", "program": "VASP 6.6.1, with our DFT code for the band gap and the permittivities, and pydefect 0.10.1 for the correction", "known_error": "Seven anion vacancies' levels were 0.5 eV from measured ones on average."}, "notes": ["Charges from +2 to 0 were calculated, in a supercell of 64 atoms whose images lie 12.0 Å apart. There, at one mean-value k-point, away from Γ, VASP relaxed six defect structures with PBEsol, and then, with r²SCAN, the best at each charge that the defect held. A relaxation stops, often at its first step in the second functional, once it is predicted to gain under 4 meV more in the first or 8 meV in the second, and that gain is counted. One that runs out of steps may have up to 50 meV left. The size correction (after Kumagai and Oba) uses a static permittivity of 10.4 to 11.2 by axis.", "VASP then ran HSE06 on one of the defect's structures and on the perfect cell, with the atoms held. Those are the states that were stable in r²SCAN or might become so, and the hybrid hasn't tested any other charge. The valence-band top is the perfect cell's highest level, moved by r²SCAN's step from its k-point to the true top, and the gap of 1.5 eV is HSE06's by our DFT code.", "The remaining notes are on the crystal's structure and ground state.", "r²SCAN puts Cu's and Ag's filled d levels too high, so such a compound's gap is typically 0.6 to 1.1 eV too narrow, and can close."], "caution": "Some of these results are doubtful; see the notes after them.", "values": {"host_band_gap_eV": 1.45, "stable_charges": [0], "further_charges_may_be_stable": true, "transition_levels": []}, "structure": {"cell": {"a": 7.672, "b": 6.646, "c": 6.309}, "sites": [["Cu", "4b", 0.249, 0.1895, 0], ["Zn", "2a", 0, 0.3541, 0.485], ["Ge", "2a", 0, 0.6616, 0.9889], ["Se", "4b", 0.2479, 0.8385, 0.1195], ["S", "2a", 0, 0.3431, 0.1126], ["S", "2a", 0, 0.6768, 0.6288]], "relaxed_in": "r²SCAN", "starting_structure": "a calculated one from the Materials Project"}, "ground_state": {"method": "r²SCAN", "program": "our DFT code", "energy_above_hull_meV_per_atom": 7, "magnetic_order": "none"}, "notes_on_the_results": {"notes": ["The defect is neutral at every Fermi level, with no level found in the gap. No positive state was found to be stable in the gap. No negative state was found to be stable in the gap.", "Counting from the valence-band top, the study from r²SCAN's energies, in the same gap, has no level in the gap.", "At a charge of 0, its nearest Ge (at first 2.38 Å away) moves about 0.5 Å inwards, its 2 nearest Cu (at first 2.41 to 2.45 Å away) move about 0.5 Å outwards, and its nearest Zn (at first 2.47 Å away) moves about 0.5 Å outwards.", "No run was made at a negative charge, since the search stops where PBEsol shows no level of the defect's own for more electrons, so such a state isn't ruled out.", "The remaining notes are on the crystal's structure and ground state.", "Learned potentials relaxed some other structures of this formula and put them higher, and DFT didn't calculate them, so one may still be lower."]}, "run_times": {"this_property": ["Our DFT code, r²SCAN single point (16 atoms, 36 k-points): 24 s on 4 vCPUs (Intel Xeon Platinum 8488C).", "Our DFT code, HSE06 single point (16 atoms, 54 k-points): 2.1 min on 16 vCPUs (Intel Xeon).", "Our DFT code, r²SCAN single point with band energies (16 atoms, 64 k-points, bands at 4 k-points): 47 s on 4 vCPUs (Intel Xeon Platinum 8259CL).", "Our DFT code, r²SCAN DFPT Γ-point phonons, permittivity and Born charges with their ground state (16 atoms, 120 k-points, further k-points of its own for the field's response): 3.0 min on 16 vCPUs (AMD EPYC).", "pydefect, finite-size charge corrections, 3 runs: 2 s each on 4 vCPUs, summing to 6 s.", "Its runs, timed or not, include those on the perfect crystal, and the semilocal search for the defect's structures."]}}